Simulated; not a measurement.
{"formula": "Ba2GaSe4", "space_group": "P2_1/c", "property": "relaxed structure and ground state", "method": {"name": "PBE", "program": "dft", "in_general": "The crystal is relaxed with density functional theory in a plane-wave PAW code, using PBE, a GGA functional, with spin. DFT starts from a learned potential's guess (PET-MAD or PET-OMat) where that lies near the starting structure, and from the starting structure too where the guess goes far. A few collinear magnetic orders are tried wherever a moment survives, and the relaxation keeps the starting symmetry unless such an order lowers it. All this is at 0 K, for perfectly ordered crystals, without zero-point energy, spin–orbit coupling, a Hubbard U or long-range dispersion forces."}, "structure": {"cell": {"a": 13.359, "b": 6.52, "c": 20.988, "beta": 104.32}, "sites": [["Ba", "4e", 0.0286, 0.2324, 0.1874], ["Ba", "4e", 0.119, 0.239, 0.4615], ["Ba", "4e", 0.3551, 0.7446, 0.4518], ["Ba", "4e", 0.3925, 0.2332, 0.2828], ["Ga", "4e", 0.1968, 0.6839, 0.5993], ["Ga", "4e", 0.3855, 0.1764, 0.5982], ["Se", "4e", 0.0795, 0.7278, 0.1638], ["Se", "4e", 0.1115, 0.7365, 0.482], ["Se", "4e", 0.1863, 0.0505, 0.325], ["Se", "4e", 0.1877, 0.0793, 0.8237], ["Se", "4e", 0.2283, 0.1878, 0.1254], ["Se", "4e", 0.3743, 0.6954, 0.1152], ["Se", "4e", 0.3835, 0.2463, 0.4857], ["Se", "4e", 0.4571, 0.7359, 0.3218]], "relaxed_in": "PBE", "starting_structure": "a calculated one from the Materials Project", "before_relaxation": {"space_group": "P2_1/c", "cell": {"a": 13.436, "b": 6.541, "c": 21.035, "beta": 104.29}, "sites": [["Ba", "4e", 0.0275, 0.2315, 0.1876], ["Ba", "4e", 0.1184, 0.2372, 0.462], ["Ba", "4e", 0.3542, 0.7432, 0.4515], ["Ba", "4e", 0.3932, 0.235, 0.2838], ["Ga", "4e", 0.1965, 0.6831, 0.5998], ["Ga", "4e", 0.3849, 0.1769, 0.5982], ["Se", "4e", 0.0793, 0.7272, 0.1644], ["Se", "4e", 0.1108, 0.735, 0.4827], ["Se", "4e", 0.1867, 0.0503, 0.3258], ["Se", "4e", 0.1879, 0.0802, 0.8251], ["Se", "4e", 0.2286, 0.1868, 0.1258], ["Se", "4e", 0.3726, 0.693, 0.1157], ["Se", "4e", 0.3837, 0.2453, 0.4857], ["Se", "4e", 0.4579, 0.7362, 0.3218]]}}, "values": {"volume_Å3_per_atom": 31.63, "density_g_per_cm3": 4.95, "formation_energy_eV_per_atom": -1.453, "band_gap_eV": 1.1, "least_direct_gap_eV": 1.1, "magnetic_order": "none"}, "notes_on_the_results": {"notes": ["Relaxed Ba₂GaSe₄: space group P2_1/c, 56 atoms in the primitive cell, 31.63 Å³ per atom, 4.95 g/cm³", "Neighbours: Ba1 has 9 Se at 3.26 to 3.75 Å. Ba2 has 8 Se at 3.24 to 3.57 Å. Ba3 has 8 Se at 3.33 to 3.70 Å [BaSe₈ triangular dodecahedron]. Ba4 has 7 Se at 3.30 to 3.50 Å. Ga1 and Ga2 have 4 Se at 2.38 to 2.50 Å [GaSe₄ tetrahedron, angles 100 to 127°]. Se1, Se7 and Se8 have 1 Ga at 2.38 to 2.41 Å and 4 Ba at 3.24 to 3.75 Å. Se2 has 1 Ga at 2.47 Å and 5 Ba at 3.28 to 3.58 Å. Se3 and Se4 have 1 Se at 2.41 Å and 5 Ba at 3.30 to 3.70 Å. Se5 has 2 Ga at 2.47 and 2.50 Å (114° apart) and 3 Ba (1 at 3.26, 1 at 3.42 and 1 at 3.50 Å). Se6 has 2 Ga at 2.44 and 2.46 Å (113° apart) and 2 Ba at 3.32 and 3.40 Å. The shortest Ba–Ga distance is 3.89 Å.", "Formation energy: −1.453 eV per atom, from bcc Ba (space group Im-3m), α-Ga (space group Cmce) and trigonal Se (space group P3_121).", "Magnetism: no moments survive from a start with parallel spins.", "Band gap (PBE): 1.10 eV, direct, at the zone-boundary point k = (0, 0.5, 0). Here k is in the reciprocal axes of the conventional cell."]}, "run_times": {"this_calculation": ["The learned potential PET-MAD, first guess at the structure, which DFT may not use (56 atoms): 14 s on 4 vCPUs (AMD EPYC).", "PBE single point, 2 runs (56 atoms): 27 s (24 k-points) and 33 s (8 k-points, spin-polarised) on 16 vCPUs (AMD EPYC).", "PBE relaxation (56 atoms, 8 k-points, 5 steps): 29 s on 16 vCPUs (AMD EPYC).", "PBE single point with band energies, 2 runs (56 atoms, 8 k-points): 60 s (bands at 37 k-points) and 1.9 min (bands at 42 k-points) on 16 vCPUs.", "Together these used 72 vCPU-minutes."]}}